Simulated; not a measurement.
{"formula": "Cd4P2I3", "space_group": "Pbca", "property": "relaxed structure and ground state", "method": {"name": "r²SCAN+D3", "program": "dft", "in_general": "The crystal is relaxed with density functional theory in a plane-wave PAW code, using r²SCAN+D3, with spin. That is r²SCAN, a meta-GGA functional, with the D3(BJ) correction for dispersion forces. DFT starts from a learned potential's guess (PET-MAD or PET-OMat) where that lies near the starting structure, and from the starting structure too where the guess goes far. A few collinear magnetic orders are tried wherever a moment survives, and the relaxation keeps the starting symmetry unless such an order lowers it. All this is at 0 K, for perfectly ordered crystals, without zero-point energy, spin–orbit coupling or a Hubbard U. D3 adds an attraction between pairs of atoms, whose strength goes by their elements and their numbers of neighbours. It is used with Becke–Johnson damping and without its three-body term. D4 has one, but its pair terms differ too, since they depend on charges and have other fitted numbers. In the binding between layers, chains or molecules, that difference outweighed the triples in about half of 38 crystals that we compared. For some elements the pairs' strength can change abruptly with the number of neighbours, which put steps of up to 75 meV per atom in the energies of their measured crystals as we scaled the cells. Such steps turned up with Cr, Mn, Fe, Co, Ni, Ge, Mo, Tc, Ru, Pd, In, Sn, W, Re, Tl and Pb, though seldom with some of them.", "caveats": ["Spin–orbit coupling, which is left out, may narrow this gap. In our tests on 207 iodides, pooled over methods from PBE and r²SCAN to hybrids and G₀W₀, it took 0.2 eV off the gap in the median, and up to 0.5."]}, "structure": {"cell": {"a": 12.623, "b": 12.928, "c": 12.708}, "sites": [["Cd", "8c", 0.0419, 0.2142, 0.0716], ["Cd", "8c", 0.088, 0.0612, 0.791], ["Cd", "8c", 0.0941, 0.5161, 0.929], ["Cd", "8c", 0.203, 0.591, 0.5757], ["P", "8c", 0.053, 0.5467, 0.4516], ["P", "8c", 0.0958, 0.1025, 0.5972], ["I", "8c", 0.0628, 0.7466, 0.6757], ["I", "8c", 0.1841, 0.0764, 0.2459], ["I", "8c", 0.2473, 0.6806, 0.9291]], "relaxed_in": "r²SCAN+D3", "starting_structure": "a measured one from the Crystallography Open Database", "before_relaxation": {"space_group": "Pbca", "cell": {"a": 12.654, "b": 12.89, "c": 12.725}, "sites": [["Cd", "8c", 0.041, 0.2146, 0.0735], ["Cd", "8c", 0.0881, 0.0579, 0.7902], ["Cd", "8c", 0.0947, 0.5178, 0.9304], ["Cd", "8c", 0.2032, 0.5928, 0.5745], ["P", "8c", 0.0531, 0.5476, 0.452], ["P", "8c", 0.0964, 0.102, 0.5982], ["I", "8c", 0.0631, 0.7485, 0.676], ["I", "8c", 0.1828, 0.0748, 0.247], ["I", "8c", 0.2471, 0.6812, 0.9296]]}}, "values": {"volume_Å3_per_atom": 28.8, "density_g_per_cm3": 5.72, "formation_energy_eV_per_atom": -0.445, "band_gap_eV": 2.0, "least_direct_gap_eV": 2.0, "magnetic_order": "none"}, "measured": ["Measured at an unlisted temperature: a = 12.654 Å, b = 12.890 Å and c = 12.725 Å (Rebbah et al., Acta Crystallographica B, 1980; COD 1001135). The relaxed volume is 0.1% smaller. In the measured cell, the relaxed fractional coordinates put every atom within 0.05 Å of its measured place."], "notes_on_the_results": {"notes": ["Relaxed Cd₄P₂I₃: space group Pbca, 72 atoms in the primitive cell, 28.80 Å³ per atom, 5.72 g/cm³", "Neighbours: Cd1 has 2 P at 2.49 Å (167° apart) and 4 I at 3.25 to 3.51 Å [1 more I at 3.90 Å]. Cd2 has 2 P at 2.51 and 2.52 Å (157° apart) and 3 I (1 at 3.09, 1 at 3.13 and 1 at 3.43 Å) [1 more I at 3.90 Å]. Cd3 has 2 P at 2.63 and 2.67 Å, 2 I at 2.85 and 2.87 Å and 1 Cd at 3.01 Å [CdP₂I₂ tetrahedron, angles 92 to 116°]. Cd4 has 2 P at 2.53 and 2.56 Å (145° apart), 3 I (1 at 2.97, 1 at 3.07 and 1 at 3.54 Å) and 1 Cd at 3.46 Å [1 more I at 4.02 Å]. P1 has 1 P at 2.18 Å and 3 Cd (1 at 2.49, 1 at 2.51 and 1 at 2.53 Å). P2 has 5 Cd at 2.49 to 2.67 Å. I1 has 4 Cd at 2.97 to 3.51 Å. I2 and I3 have 4 Cd at 2.85 to 3.54 Å.", "Formation energy: −0.445 eV per atom, from hcp Cd (space group P6_3/mmc), black P (space group Cmce; measured enthalpies usually start from red P or else from white P, which lies higher) and solid I₂ (space group Cmce).", "Magnetism: no moments survive from a start with parallel spins.", "Band gap (r²SCAN+D3): 2.00 eV, direct, at Γ. Spin–orbit coupling, which is left out, may narrow this gap. In our tests on 207 iodides, pooled over methods from PBE and r²SCAN to hybrids and G₀W₀, it took 0.2 eV off the gap in the median, and up to 0.5."]}, "run_times": {"this_calculation": ["The learned potential PET-MAD, first guess at the structure, which DFT may not use (72 atoms): 16 s on 4 vCPUs (AMD EPYC).", "r²SCAN+D3 single point, 2 runs (72 atoms): 46 s (3×3×3 k-mesh) and 3.7 min (4 k-points, spin-polarised) on 16 vCPUs.", "r²SCAN+D3 relaxation (72 atoms, 4 k-points, 7 steps): 67 s on 16 vCPUs (AMD EPYC).", "r²SCAN+D3 single point with band energies, 2 runs (72 atoms, 4 k-points): 98 s (bands at 4 k-points) and 5.2 min (bands at 39 k-points) on 16 vCPUs (Intel Xeon).", "s-dftd3, D3 dispersion energies at several volumes (72 atoms): 1 s on 4 vCPUs (AMD EPYC).", "Together these used 3.3 vCPU-hours."]}}